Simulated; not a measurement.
{"subject": "A step of wet etching: the Ti–O bond of Ti(OH)₃–OTi(OH)₃, attacked in water by H₃O⁺ (hydrolysis), with no further water molecules", "context": "The cluster is a free molecule that stands for one site of TiO₂, with no lattice to hold it. A metal starts with at most four neighbours here, fewer than it has in many solids, and so may react far more easily than its film. Its levels include its uptake of water, which is taken to be fast, so they aren't like for like with a nonmetal's. It can take up only the case's own few waters, which it shares with any second metal, so it may still have too few. The etchant is met in acid baths. Clusters and etchants are crossed systematically, so this needn't be a workable etch, and one step's rate isn't a film's etch rate.", "cluster_smiles": "[OH][Ti]([OH])([OH])[O:2][Ti:1]([OH])([OH])[OH]", "etchant_smiles": "[OH3+:3]", "numbered_atoms": "1 is the centre, 2 leaves it, and 3 or an atom like it attacks. Protons on N, O, S and halogens are free to move, so the names are of the starting forms.", "total_charge": 1, "method": {"search": "A learned potential (OrbMol-v2), with a correction for the solvent that we fitted to DFT, searched at random for the complexes, intermediates and saddles, with protons passing directly or by way of the other molecules. It kept only paths on which the named etchant breaks the named bond, though a water may bind the centre too, and which leave the cluster's other bonds whole. So an attack by another of the molecules, on another bond or on a capping group may be faster. It also left out structures with a further bridge to a metal, which can be much lower. Most of that search ran on a quicker network that we taught to copy the potential, which then refined the lowest. A second search tried more of the waters on each metal, and other ways of sharing them and their protons, at the minima and saddles of the likelier paths, and a third did so again at those that then seemed to decide the barrier. DFT converged those that seemed clearly lower, and ωB97M-V chose among them. B3LYP-D4 binds each of a metal's ligands about 10 kJ/mol more weakly than ωB97M-V. That, and its liking for H₃O⁺, were then allowed for in choosing those forms, the paths and the side wells. All structures are closed shells, so no path by way of radicals, or of the solid's own electrons and holes, was searched.", "structures_and_vibrations": "B3LYP-D4 in PySCF, in a C-PCM continuum of water with SMD's radii (but at least 2 Å for metals), then converged the lowest candidates, followed each saddle downhill to both its ends by relaxations in short steps, and gave the vibrations, by differences of its forces. Its basis is def2-SVP on H to F, and def2-TZVP on heavier atoms without the main groups' f functions, with diffuse functions on N, chalcogens and halogens. Every structure, vibration and energy here is from DFT or beyond. ", "energies": "Final energies are single points by PySCF, in the def2-TZVPD basis with density fitting, in SMD's continuum of water at 25 °C, with SMD18's radii for Br and I and at least 2 Å for each metal. Elements past Kr have def2's scalar-relativistic core potentials, and there is no other relativity, no spin–orbit coupling and no counterpoise correction. The second continuum is C-PCM, with 1.2 times the van der Waals radii (1.32 Å for H, and at least 2.4 Å for metals) and no surface tensions. The values in a vacuum are on the same structures. There most ions with two or more negative charges don't bind their last electrons, which only the basis holds in. CCSD(T) is a composite estimate of its basis limit in a vacuum, with ωB97M-V's solvation energy added: Hartree–Fock in quadruple zeta, MP2's correlation extrapolated from triple and quadruple zeta (both by PySCF), and Psi4's DLPNO-CCSD(T) less its local MP2 in triple zeta, with its normal cut-offs, but for a tight one on pairs and looser ones on triples. The bases are jun-cc-pV(n+d)Z for H, B to F and Al to Cl, cc-pwCVnZ for the d block, and aug-cc-pwCVnZ less its highest diffuse shell for the heavier p block, with core potentials from Cu on. The d block's outer cores and the heavier p block's d shells are correlated, and other cores are frozen. On 14 small reactions of ours, the local approximation was 0.014 eV (0.6% of their mean size) from canonical CCSD(T) on average, and at most 0.04 eV (3%), and bound every complex a little too weakly.", "charges_and_bond_orders": "Charges, Wiberg's bond orders (both in intrinsic atomic orbitals) and frontier levels are ωB97M-V's in SMD. Atoms are numbered by their lines in that point's own structure, and angles are in degrees.", "free_energies": "A free energy adds to each method's energy the zero-point and thermal terms of a rigid rotor and harmonic oscillator, with Grimme's free-rotor entropy for soft modes, at 1 mol/L. Each state is the lowest arrangement that was found for it, with no symmetry number or entropy of conformers, so values are for one bond. Changes of conformer and of hydrogen bonds, the moves of protons away from an intermediate's centre or within the reactants' and products' complexes, and a metal's uptake of water are all taken to be fast.", "barriers_and_rates": "The barrier is the largest rise in free energy along the path, from the separate reactants, their complex, or any intermediate that is reached before that rise's top. B3LYP-D4, with estimated thermal terms, judges which minima off the path are so reached. But where such a minimum seemed deep enough to raise the barrier, and its way in lay within about 30 kJ/mol of that top, ωB97M-V at 25 °C settles it for all methods. Every method's barrier is along the path that is lowest by ωB97M-V, which needn't be its own lowest. Rates are Eyring's, with no tunnelling or recrossing. The continuum is that of pure water at 25 °C at every temperature, which is a rough stand-in for a hot or concentrated bath, and its own entropy is counted in the energy. Bringing molecules together costs a gas's entropy here, so a barrier from the separate reactants probably grows too fast with temperature, by roughly 15 kJ/mol in 100 K, and these rates give no reliable activation energy."}, "known_errors": "These calculations missed their check against measurements, in every method. On 31 measured rates of molecules in water, ωB97M-V's barriers are 13 kJ/mol (17%) off on average, which is over a hundredfold in rate. It orders 49 of 53 clearly different pairs of molecules' rates rightly, but its differences are about as far off as the measured ones are large. Against 19 etch rates of Si, Ge and their compounds, each taken as one site's barrier, it's 27 kJ/mol (30%) off, and orders only 16 of 21 clear pairs rightly, so it doesn't predict selectivities. Its 22 activation energies are 30 kJ/mol (51%) too low on average. No molecule tested an oxidation, fluoride's attack on Si, or any bond of Si or Ge but Si–O, and nothing tested HfO₂, ZrO₂, a low-k film or any III–V compound but AlN. For metals, ωB97M-V's barriers are 15 kJ/mol (29%) too low on average for eight exchanges on dissolved Al and Ga. Against nine etch rates of metals' oxides they are 44 (54%) too low, and order only 8 of 14 clear pairs rightly. The continuum alone hydrates a small ion too weakly, so with few waters the separate reactants lie too high, by tens of kJ/mol where there are none, and the levels above them are too low. The barrier can still be much higher, with so little water to carry a proton or hydrate the group that leaves. Water's own path also runs in such a bath, so a barrier above water's doesn't mean that this etchant slows the step. In our own tests, three new searches in place of the one, with an earlier and less thorough way of following them up, moved 102 barriers by 4 kJ/mol (6%) on average, 13 of them by over 10, and by at most 26. Converging and vibrating the structures again in a triple-zeta basis on every atom moved 21 smaller cases' barriers by 1.2 kJ/mol (1.4%) on average, and by at most 4. The forces leave out the grid's response. Adding it, on a finer grid, moved 34 structures' free energies by 0.3 kJ/mol on average (0.4% of a typical barrier), and by at most 3.", "separate_reactants": {"about": "The zero of every level is the cluster alone at 1 mol/L, and the etchant together with its waters at 1 mol/L, each in the continuum. Its metal has taken up no more water there, so the other levels include any that it then binds.", "cluster": {"centre": "Ti6", "centre's_charge": 1.53, "centre's_neighbours": [{"atoms": "Ti6–O5", "group": "O(Ti), which leaves", "length_ang": 1.803, "bond_order": 0.99, "charge": -0.75, "hydrogen_bonds_accepted": 0}, {"atoms": "Ti6–O7", "group": "OH", "length_ang": 1.813, "bond_order": 0.99, "charge": -0.79, "hydrogen_bonds_accepted": 0, "angle_from_the_leaving_atom": 113}, {"atoms": "Ti6–O8", "group": "OH", "length_ang": 1.843, "bond_order": 0.87, "charge": -0.8, "hydrogen_bonds_accepted": 1, "angle_from_the_leaving_atom": 102}, {"atoms": "Ti6–O9", "group": "OH", "length_ang": 1.822, "bond_order": 0.96, "charge": -0.8, "hydrogen_bonds_accepted": 0, "angle_from_the_leaving_atom": 112}], "highest_filled_eV": -11.124, "lowest_empty_eV": 0.459}, "etchant_with_its_waters": {"molecules": "H₃O⁺", "highest_filled_eV": -15.674}}, "mechanism": "hydrolysis, in which the metal's uptake of water isn't counted as a step of its own", "lowest_path_found": [{"point": "the reactants' complex", "molecules": "Ti₂H₉O₈⁺", "free_energy_at_25_C_kJ_per_mol": {"ωB97M-V": -48.8, "PBE0-D3(BJ)": -49.3, "r²SCAN-D4": -50.0, "LC-ωPBE-D3(BJ)": -49.2, "ωB97M-V in C-PCM": -67.9}, "energy_without_thermal_terms_by_ωB97M-V_kJ_per_mol": -96.2, "centre": "Ti6", "centre's_charge": 1.55, "centre's_neighbours": [{"atoms": "Ti6–O5", "group": "O(Ti), which leaves", "length_ang": 1.813, "bond_order": 0.95, "charge": -0.73, "hydrogen_bonds_accepted": 0}, {"atoms": "Ti6–O7", "group": "OH", "length_ang": 1.8, "bond_order": 1.07, "charge": -0.74, "hydrogen_bonds_accepted": 0, "angle_from_the_leaving_atom": 121}, {"atoms": "Ti6–O8", "group": "OH₂", "length_ang": 2.092, "bond_order": 0.39, "charge": -0.69, "hydrogen_bonds_accepted": 0, "angle_from_the_leaving_atom": 87}, {"atoms": "Ti6–O9", "group": "OH", "length_ang": 1.805, "bond_order": 1.05, "charge": -0.74, "hydrogen_bonds_accepted": 0, "angle_from_the_leaving_atom": 128}, {"atoms": "Ti6–O10", "group": "OH₂", "length_ang": 2.137, "bond_order": 0.33, "charge": -0.69, "hydrogen_bonds_accepted": 0, "angle_from_the_leaving_atom": 85}]}, {"point": "saddle 1", "what": "Between the two ends of its descents, Ti6–O5 breaks and H18 moves from O9 to O4.", "unstable_mode_per_cm": "52i", "that_mode_mostly_changes": ["O5–Ti6"], "free_energy_at_25_C_kJ_per_mol": {"ωB97M-V": 3.5, "PBE0-D3(BJ)": 0.8, "r²SCAN-D4": 2.7, "LC-ωPBE-D3(BJ)": -1.1, "ωB97M-V in C-PCM": -3.8}, "energy_without_thermal_terms_by_ωB97M-V_kJ_per_mol": -29.7, "centre": "Ti6", "centre's_charge": 1.55, "centre's_neighbours": [{"atoms": "Ti6–O5", "group": "OH(Ti), which leaves", "length_ang": 2.959, "bond_order": 0.05, "charge": -0.72, "hydrogen_bonds_accepted": 0}, {"atoms": "Ti6–O7", "group": "OH", "length_ang": 1.795, "bond_order": 1.08, "charge": -0.74, "hydrogen_bonds_accepted": 0, "angle_from_the_leaving_atom": 177}, {"atoms": "Ti6–O8", "group": "OH", "length_ang": 1.815, "bond_order": 0.97, "charge": -0.79, "hydrogen_bonds_accepted": 0, "angle_from_the_leaving_atom": 72}, {"atoms": "Ti6–O9", "group": "OH", "length_ang": 1.885, "bond_order": 0.73, "charge": -0.78, "hydrogen_bonds_accepted": 1, "angle_from_the_leaving_atom": 77}, {"atoms": "Ti6–O10", "group": "OH", "length_ang": 1.813, "bond_order": 1.0, "charge": -0.77, "hydrogen_bonds_accepted": 0, "angle_from_the_leaving_atom": 73}], "other_changing_bonds": [{"atoms": "O4–H18", "length_ang": 1.058, "bond_order": 0.58}, {"atoms": "O9–H18", "length_ang": 1.428, "bond_order": 0.23}]}, {"point": "the products' complex", "molecules": "TiH₅O₄⁺ + TiH₄O₄", "free_energy_at_25_C_kJ_per_mol": {"ωB97M-V": -5.1, "PBE0-D3(BJ)": -13.7, "r²SCAN-D4": -7.9, "LC-ωPBE-D3(BJ)": -10.3, "ωB97M-V in C-PCM": 1.0}, "energy_without_thermal_terms_by_ωB97M-V_kJ_per_mol": -47.9, "centre": "Ti6", "centre's_charge": 1.58, "centre's_neighbours": [{"atoms": "Ti6–O5", "group": "OH(Ti), which leaves", "length_ang": 3.761, "bond_order": 0, "charge": -0.75, "hydrogen_bonds_accepted": 0}, {"atoms": "Ti6–O7", "group": "OH", "length_ang": 1.858, "bond_order": 0.81, "charge": -0.77, "hydrogen_bonds_accepted": 1}, {"atoms": "Ti6–O8", "group": "OH", "length_ang": 1.779, "bond_order": 1.12, "charge": -0.72, "hydrogen_bonds_accepted": 0}, {"atoms": "Ti6–O9", "group": "OH", "length_ang": 1.829, "bond_order": 0.93, "charge": -0.76, "hydrogen_bonds_accepted": 1}, {"atoms": "Ti6–O10", "group": "OH", "length_ang": 1.826, "bond_order": 0.93, "charge": -0.76, "hydrogen_bonds_accepted": 1}]}], "barrier": {"at_25_C_kJ_per_mol": {"ωB97M-V": 52.3, "PBE0-D3(BJ)": 50.1, "r²SCAN-D4": 52.7, "LC-ωPBE-D3(BJ)": 48.2, "ωB97M-V in C-PCM": 68.9}, "range_over_the_methods_kJ_per_mol": 20.7, "that_range_as_percent_of_ωB97M-V's_barrier": 40, "by_ωB97M-V_it_runs": "from the reactants' complex to saddle 1", "its_parts_by_ωB97M-V_kJ_per_mol": {"energy_in_a_vacuum": 77.2, "the_continuum": -10.7, "zero_point_energy": -13.8, "thermal_enthalpy": 0.0, "minus_T_times_entropy": -0.3}, "the_same_rise_by_the_structures'_B3LYP-D4_kJ_per_mol": 53.8}, "rates": [{"celsius": 25, "barrier_by_ωB97M-V_kJ_per_mol": 52.3, "log10_of_the_rate_per_second_with_1_mol_per_L_of_etchant": {"ωB97M-V": 3.6, "PBE0-D3(BJ)": 4.0, "r²SCAN-D4": 3.6, "LC-ωPBE-D3(BJ)": 4.4, "ωB97M-V in C-PCM": 0.7}}, {"celsius": 80, "barrier_by_ωB97M-V_kJ_per_mol": 52.4, "log10_of_the_rate_per_second_with_1_mol_per_L_of_etchant": {"ωB97M-V": 5.1, "PBE0-D3(BJ)": 5.4, "r²SCAN-D4": 5.1, "LC-ωPBE-D3(BJ)": 5.7, "ωB97M-V in C-PCM": 2.6}}, {"celsius": 160, "barrier_by_ωB97M-V_kJ_per_mol": 52.6, "log10_of_the_rate_per_second_with_1_mol_per_L_of_etchant": {"ωB97M-V": 6.6, "PBE0-D3(BJ)": 6.9, "r²SCAN-D4": 6.6, "LC-ωPBE-D3(BJ)": 7.1, "ωB97M-V in C-PCM": 4.4}}], "net_reaction": {"about": "That bond's reaction with the neutral reagent, between separate molecules in the continuum with no explicit water, each at 1 mol/L but for water, which is pure. Against eight measured equilibria, ωB97M-V's net reactions are 28 kJ/mol (109%) too favourable for the four in which HF replaces a borate's OH, and 6 (47%) off on average for the rest.", "smiles": "O + [OH][Ti]([OH])([OH])[O][Ti]([OH])([OH])[OH] >> [OH][Ti]([OH])([OH])[OH] + [OH][Ti]([OH])([OH])[OH]", "free_energy_at_25_C_kJ_per_mol": {"ωB97M-V": 10.6, "PBE0-D3(BJ)": 14.3, "r²SCAN-D4": 14.1, "LC-ωPBE-D3(BJ)": 12.0, "CCSD(T)": 25.3, "ωB97M-V in C-PCM": 9.7}, "energy_without_thermal_terms_by_ωB97M-V_kJ_per_mol": 41.7}, "starts_in_the_search": 11018, "series": ["M(OH)₃–OM(OH)₃, in which what changes is the element M", "Ti(OH)₃–OTi(OH)₃ with each etchant"], "structures_ang": {"the separate cluster": ["O -1.790 0.089 1.139", "Ti -1.067 1.429 0.166", "O -0.587 2.858 1.194", "O -2.197 2.038 -1.131", "O 0.405 0.627 -0.563", "Ti 1.207 -0.985 -0.468", "O 2.856 -0.917 0.282", "O 0.030 -1.947 0.574", "O 1.415 -1.752 -2.107", "H -1.312 -0.775 1.121", "H -0.229 2.789 2.094", "H -2.827 1.477 -1.610", "H 3.134 -0.312 0.989", "H 0.258 -2.747 1.076", "H 0.703 -1.872 -2.757"], "the reactants' complex": ["O 1.742 -1.740 2.231", "Ti 0.139 -1.512 1.408", "O 0.012 -2.576 -0.096", "O -1.141 -1.881 2.625", "O -0.025 0.138 0.673", "Ti -0.114 1.144 -0.833", "O -1.674 1.853 -1.382", "O -0.348 -0.647 -1.889", "O 1.235 1.676 -1.908", "O 0.360 2.778 0.459", "H 2.608 -1.661 1.799", "H -0.467 -3.419 -0.149", "H -2.061 -1.570 2.597", "H -2.534 1.697 -0.952", "H 0.086 -0.747 -2.751", "H 2.170 1.433 -1.801", "H -0.162 2.858 1.276", "H 0.391 3.666 0.063", "H -0.216 -1.491 -1.369"], "saddle 1": ["O -3.442 -1.106 0.822", "Ti -1.743 -1.112 0.293", "O -1.301 -2.652 -0.510", "O -0.582 -0.766 1.839", "O -1.253 0.247 -0.767", "Ti 1.638 0.877 -0.692", "O 3.400 1.213 -0.745", "O 0.785 2.235 -1.543", "O 1.184 0.821 1.136", "O 1.463 -0.752 -1.468", "H -4.043 -0.363 1.001", "H -1.804 -3.481 -0.428", "H -0.312 -1.454 2.471", "H 3.834 2.053 -0.517", "H 1.201 3.084 -1.765", "H 1.761 1.202 1.818", "H -1.636 1.142 -0.740", "H 0.219 -0.105 1.637", "H 0.630 -1.085 -1.842"], "the products' complex": ["O -1.843 -3.459 -0.707", "Ti -0.947 -1.922 -0.439", "O 0.819 -2.064 -0.503", "O -1.214 -1.176 1.394", "O -1.551 -0.666 -1.554", "Ti 0.986 1.597 0.054", "O 0.139 0.981 1.588", "O 1.831 3.122 0.411", "O 2.129 0.290 -0.522", "O -0.280 1.755 -1.252", "H -1.462 -4.349 -0.607", "H 1.414 -1.266 -0.571", "H -2.110 -1.095 1.767", "H 0.140 1.467 2.428", "H 1.613 4.052 0.228", "H 3.098 0.335 -0.461", "H -0.940 2.470 -1.259", "H -1.117 0.228 -1.560", "H -0.706 -0.298 1.567"]}, "run_times": ["search by a learned potential (OrbMol-v2) plus a model of solvation, 4 runs (15 to 19 atoms): 144 to 1,246 s each on 16 vCPUs (AMD EPYC, Intel Xeon).", "convergence of saddles, with the descents to their ends, by B3LYP-D4 in C-PCM water, in PySCF, 3 runs (19 atoms): 438 to 651 s each on 8 vCPUs (AMD EPYC).", "relaxation of the lowest candidates by B3LYP-D4 in C-PCM water, in PySCF, 3 runs (15 to 19 atoms): 377 to 700 s each on 8 vCPUs (AMD EPYC, Intel Xeon).", "vibrations by B3LYP-D4 in C-PCM water, in PySCF, 5 runs (15 to 19 atoms): 313 to 787 s each on 16 vCPUs (AMD EPYC, Intel Xeon).", "def2-TZVPD single points in PySCF, in four functionals in SMD water, and in ωB97M-V also in C-PCM and a vacuum, 9 runs (3 to 19 atoms): 18 to 1,196 s each on 4 vCPUs (AMD EPYC, Intel Xeon).", "search by a learned potential (OrbMol-v2) plus a model of solvation, 3 runs (3 to 9 atoms): 10 to 205 s each on 4 vCPUs (AMD EPYC, Intel Xeon).", "relaxation of the lowest candidates by B3LYP-D4 in C-PCM water, in PySCF, 3 runs (3 to 9 atoms): 15 to 163 s each on 4 vCPUs (AMD EPYC).", "vibrations by B3LYP-D4 in C-PCM water, in PySCF, 3 runs (3 to 9 atoms): 7 to 149 s each on 4 vCPUs (AMD EPYC, Intel Xeon)."]}